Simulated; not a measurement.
{"formula": "Ba2Pt5Au5", "space_group": "Pmmm", "property": "Mössbauer parameters", "of": {"nucleus": "197Au"}, "method": {"name": "r²SCAN", "program": "dft", "known_error": "Those of linear gold(I) were 11 to 38% too small, and those of square-planar gold(III) up to 1.9 mm/s off, most of all where the measured one is near zero."}, "notes": ["Spin–orbit coupling is left out, which can move the gradients at and beside Pt and Au. In our tests it moved some heavy elements' by next to nothing, and Bi's in Bi₂Se₃ by over half.", "The line was fitted to shifts from −1.47 to +2.45 mm/s, so one outside that range may be further off."], "structure": {"cell": {"a": 4.479, "b": 5.621, "c": 9.823}, "sites": [["Ba", "1a", 0, 0, 0], ["Ba", "1g", 0, 0.5, 0.5], ["Pt", "1d", 0.5, 0, 0.5], ["Pt", "4v", 0.5, 0.2503, 0.2539], ["Au", "1f", 0.5, 0.5, 0], ["Au", "2q", 0, 0, 0.333], ["Au", "2r", 0, 0.5, 0.1743]], "relaxed_in": "r²SCAN", "starting_structure": "a calculated one from the Alexandria database"}, "values": {"sites": {"Au1": {"isomer_shift_mm_per_s": null, "quadrupole_splitting_mm_per_s": -3.57, "Vzz_1e21_V_per_m2": -30.8, "asymmetry": 0.76, "Vzz_axis": "along c"}, "Au2": {"isomer_shift_mm_per_s": null, "quadrupole_splitting_mm_per_s": -3.37, "Vzz_1e21_V_per_m2": -31.8, "asymmetry": 0.01, "Vzz_axis": "along a"}, "Au3": {"isomer_shift_mm_per_s": null, "quadrupole_splitting_mm_per_s": -3.5, "Vzz_1e21_V_per_m2": -32.4, "asymmetry": 0.35, "Vzz_axis": "along a"}}}, "ground_state": {"method": "r²SCAN", "program": "dft", "energy_above_hull_meV_per_atom": 0, "magnetic_order": "none"}, "notes_on_the_results": {"notes": ["The parameters are for atoms at rest. Velocities are for the γ ray of 77.3 keV. The splitting has the sign of eQVzz, for the ground level's tabulated quadrupole moment Q of +547 mb (Stone, IAEA, INDC(NDS)-0833, 2021). A site's number counts its element's sites in the structure's order.", "At Au1 the isomer shift comes out as +1.62 mm/s.", "At Au2 the isomer shift comes out as +2.57 mm/s.", "At Au3 the isomer shift comes out as +2.64 mm/s.", "By Löwdin's projections in the DFT code, Au1's d orbitals hold 9.69 electrons, and dxy + dx²−y² − (dxz + dyz)/2 − dz² is +0.05, with z along the axis of Vzz; Au2's d orbitals hold 9.66 electrons, and dxy + dx²−y² − (dxz + dyz)/2 − dz² is +0.08, with z along the axis of Vzz; Au3's d orbitals hold 9.68 electrons, and dxy + dx²−y² − (dxz + dyz)/2 − dz² is +0.06, with z along the axis of Vzz. These counts move charge from anions to cations, so they compare only between sites with like neighbours, and to about 0.03 electron. A positive imbalance makes Vzz more positive, but uneven p orbitals, which aren't counted, often outweigh it.", "The isomer shift is against a source in Pt, from the density at the nucleus by a straight line that is fitted to the measured shifts of 12 sites. It misses those by nearly a fifth of their range, so the shift isn't given as a value."]}, "run_times": {"this_property": ["r²SCAN single point with electric field gradients (12 atoms, 770 k-points): 2.2 min on 4 vCPUs (Intel Xeon).", "r²SCAN single point with electric field gradients on a coarser k-mesh as a check (12 atoms, 360 k-points): 36 s on 4 vCPUs (Intel Xeon).", "r²SCAN single point (12 atoms, 360 k-points): 21 s on 16 vCPUs (AMD EPYC).", "Together these used 17 vCPU-minutes."]}}